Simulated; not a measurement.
{"formula": "Hf8RuTe6", "space_group": "Pmmn", "property": "Mössbauer parameters", "of": {"nucleus": "99Ru"}, "method": {"name": "r²SCAN", "program": "dft", "known_error": "In our tests its isomer shifts missed 11 measured ones by 0.06 mm/s on average, of a range of 1.9."}, "notes": ["The parameters are for atoms at rest. Velocities are for the γ ray of 89.4 keV. The coupling is eQVzz, for the excited level's tabulated quadrupole moment Q of +231 mb (Stone, IAEA, INDC(NDS)-0833, 2021).", "The isomer shift is against Ru metal, from the density at the nucleus by a straight line that is fitted to the measured shifts of 11 sites. Four of those are complex ions, which we calculated in salts of our own choice. We haven't compared this nucleus's calculated couplings with measured ones.", "Spin–orbit coupling is left out, which can move the gradients at and beside Hf and Te. In our tests it moved some heavy elements' by next to nothing, and Bi's in Bi₂Se₃ by over half."], "structure": {"origin_choice": 2, "cell": {"a": 3.768, "b": 26.16, "c": 7.703}, "sites": [["Hf", "2a", 0.25, 0.25, 0.06], ["Hf", "2b", 0.25, 0.75, 0.5696], ["Hf", "4e", 0.25, 0.1507, 0.4465], ["Hf", "4e", 0.25, 0.5518, 0.4389], ["Hf", "4e", 0.25, 0.6815, 0.2332], ["Ru", "2a", 0.25, 0.25, 0.7118], ["Te", "4e", 0.25, 0.0478, 0.2846], ["Te", "4e", 0.25, 0.0932, 0.8003], ["Te", "4e", 0.25, 0.6682, 0.8435]], "relaxed_in": "r²SCAN", "starting_structure": "a calculated one from the Materials Cloud three-dimensional crystals database, as copied in the data set Massive Atomic Diversity"}, "values": {"sites": {"Ru": {"isomer_shift_mm_per_s": 0.31, "quadrupole_coupling_mm_per_s": 0.81, "Vzz_1e21_V_per_m2": 10.4, "asymmetry": 0.11, "Vzz_axis": "along a"}}}, "ground_state": {"method": "r²SCAN", "program": "dft", "energy_above_hull_meV_per_atom": 32, "magnetic_order": "none"}, "notes_on_the_results": {"notes": ["By Löwdin's projections, Ru's d orbitals hold 7.33 electrons, and dxy + dx²−y² − (dxz + dyz)/2 − dz² is −0.07, with z along the axis of Vzz. These counts move charge from anions to cations, so they compare only between sites with like neighbours, and to about 0.03 electron. A positive imbalance makes Vzz more positive, but uneven p orbitals, which aren't counted, often outweigh it."]}, "run_times": {"this_property": ["r²SCAN single point with electric field gradients, 2 runs (30 atoms): 46 s (72 k-points) and 92 s (168 k-points) on 16 vCPUs (AMD EPYC).", "r²SCAN single point (30 atoms, 112 k-points): 1.9 min on 16 vCPUs (AMD EPYC).", "Together these used 68 vCPU-minutes."]}}